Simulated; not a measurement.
{"formula": "BaCu2SiS4", "space_group": "I222", "property": "relaxed structure and formation energy", "method": {"name": "r²SCAN", "program": "dft", "known_error": "On compounds other than oxides and halides in our tests, it missed measured formation enthalpies by 0.06 eV per atom and volumes by 1.6% on average. Its competing phases and elements may have used any of our builds. Put on one zero, their energies agreed within 0.13 meV per atom in nine of ten, but about one magnetic run in fifty ended in another state."}, "notes": ["A learned potential took the relaxation's first steps, and DFT finished it. No distortion of lower symmetry was looked for, except any that an order of spins or orbitals brings, so the crystal may be unstable against one.", "The hull is built from a list of measured and predicted phases of these elements, in the same method. Most of those were relaxed by a learned potential and then loosely by DFT, which in a few left the potential's cell as it was.", "In our tests the cohesive energies of 22 transition metals missed by 0.4 eV per atom on average, and a compound carries its elements' errors in proportion.", "The formation energy is relative to bcc Ba, fcc Cu, diamond Si and orthorhombic S₈.", "Our list of phases has no other structure of this formula, so none was compared.", "r²SCAN puts Cu's and Ag's filled d levels too high, so such a compound's gap is typically 0.6 to 1.1 eV too narrow, and can close."], "caution": "Some of these results are doubtful; see the notes after them.", "values": {"formation_energy_eV_per_atom": -1.06, "energy_above_hull_meV_per_atom": 39, "cohesive_energy_eV_per_atom": 4.35, "band_gap_eV": 1.38, "gap_is_direct": true, "least_direct_gap_eV": 1.38, "density_g_per_cm3": 3.91, "volume_Å3_per_atom": 22.36, "magnetic_order": "none", "dimensions_of_bonding": 3, "is_polar": false, "nearest_neighbours_Å": {"Si–S": 2.14, "Cu–S": 2.19, "Ba–S": 3.27}, "neighbours": {"Ba": "8 S at 3.27 Å", "Cu": "4 S (2 at 2.19 and 2 at 3.09 Å, the nearest two 177° apart) and 1 Cu at 2.62 Å [CuS₄, with angles of 85, 97, 123 and 177°; 2 more S at 3.37 Å]", "Si": "4 S at 2.14 Å [SiS₄ tetrahedron]", "S": "1 Si at 2.14 Å, 2 Cu at 2.19 and 3.09 Å and 2 Ba at 3.27 Å"}, "shortest_distances_of_other_pairs_Å": {"Cu–Si": 3.32, "Ba–Cu": 3.87}, "lowest_mixture_of_other_formulas": [{"formula": "Cu3SiS4", "space_group": "I-42m", "share_of_atoms": 0.5, "formation_energy_eV_per_atom": -0.536, "structure_is_from": "Alexandria"}, {"formula": "Ba2SiS4", "space_group": "P2_1/m", "share_of_atoms": 0.438, "formation_energy_eV_per_atom": -1.898, "structure_is_by_analogy": true}, {"formula": "Cu", "share_of_atoms": 0.062}], "energy_above_that_mixture_meV_per_atom": 39}, "structure": {"cell": {"a": 6.107, "b": 7.279, "c": 8.046}, "sites": [["Ba", "2a", 0, 0, 0], ["Cu", "4j", 0, 0.5, 0.1627], ["Si", "2c", 0, 0, 0.5], ["S", "8k", 0.2029, 0.1678, 0.6554]], "relaxed_in": "r²SCAN", "before_relaxation": {"source": "a calculated one, made by putting other elements into a structure from the Materials Project or the Crystallography Open Database and relaxing it with the learned potential PET-OMat", "space_group": "I222", "cell": {"a": 6.106, "b": 7.368, "c": 8.142}, "sites": [["Ba", "2a", 0, 0, 0], ["Cu", "4j", 0, 0.5, 0.1613], ["Si", "2c", 0, 0, 0.5], ["S", "8k", 0.2025, 0.1669, 0.6558]]}}, "notes_on_the_results": {"notes": ["In a separate calculation of its elastic constants at 0 K, a strain lowered the structure's energy, so it came out mechanically unstable. These values are for it undistorted.", "Through its 8 S, Ba shares edges with 8 Cu and 2 Si, and corners with 8 Ba and 4 Si. Through its 4 S, Cu shares edges with 4 Ba, and corners with 4 Cu (Cu–S–Cu 139°) and 4 Si. Through its 4 S, Si shares edges with 2 Ba, and corners with 4 Ba and 8 Cu.", "No moments survive from a start with parallel spins.", "The band gap is direct, at the zone-boundary point k = (0, 0, 1). Here k is in the reciprocal axes of the conventional cell."]}, "run_times": {"relaxation_and_ground_state": ["The learned potential PET-MAD, first guess at the structure, which DFT may not use (8 atoms): 9 s on 4 vCPUs (AMD EPYC).", "r²SCAN single point, 2 runs (8 atoms): 11 s (6×6×6 k-mesh) and 15 s (4×4×4 k-mesh, spin-polarised) on 4 vCPUs (AMD EPYC).", "r²SCAN relaxation (8 atoms, 4×4×4 k-mesh, 5 steps): 14 s on 4 vCPUs (AMD EPYC).", "r²SCAN single point with band energies, 2 runs (8 atoms, 4×4×4 k-mesh): 7 s (bands at 4 k-points) and 19 s (bands at 75 k-points) on 4 vCPUs (AMD EPYC).", "Together these used 5.0 vCPU-minutes."]}}